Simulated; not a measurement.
{"formula": "Li2SrMgCl6", "space_group": "R3", "property": "band gap", "method": {"name": "HSE06, without phonons or spin–orbit coupling, but for the values that name the coupling", "program": "dft"}, "structure": {"cell": {"a": 6.598, "c": 18.106}, "sites": [["Li", "3a", 0, 0, 0], ["Li", "3a", 0, 0, 0.4916], ["Sr", "3a", 0, 0, 0.2015], ["Mg", "3a", 0, 0, 0.6912], ["Cl", "9b", 0.0001, 0.3366, 0.4271], ["Cl", "9b", 0.0181, 0.6206, 0.2683]], "relaxed_in": "r²SCAN", "starting_structure": "a calculated one from the Alexandria database"}, "values": {"band_gap_eV": 6.89, "gap_type": "direct", "valence_top_at": "Γ", "conduction_bottom_at": "Γ", "least_direct_gap_eV": 6.89, "band_gap_with_spin_orbit_eV": 6.87}, "ground_state": {"method": "r²SCAN", "program": "dft", "energy_above_hull_meV_per_atom": 49, "band_gap_eV": 6.31, "magnetic_order": "none"}, "notes_on_the_results": {"notes": ["The gap with spin–orbit coupling is HSE06's, less the 0.02 eV that the coupling takes from the gap in r²SCAN on this structure."], "on_the_method": {"known_error": "In our tests on 19 halides to which it gave over 6 eV, HSE06 was 2 eV narrower than the measured gap on average."}}, "run_times": {"this_property": ["HSE06 single point with band energies (10 atoms, 25 k-points, bands at 4 k-points): 16 s on 16 vCPUs (Intel Xeon).", "r²SCAN+SOC single point with band energies (10 atoms, 50 k-points, with a search for the band edges over many further k-points): 14 s on 16 vCPUs (Intel Xeon).", "Together these used 8.0 vCPU-minutes.", "Of these, the runs added for a study of the band edges with spin–orbit coupling (methods run: r²SCAN+SOC) used 3.7 vCPU-minutes.", "A calculation may also rest on runs that weren't added for it."]}}